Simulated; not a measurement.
{"formula": "AgHgRhF6", "space_group": "P-31c", "property": "refractive index and optical absorption", "method": {"name": "r²SCAN by independent particles, moved to HSE06's gap, without excitons, local fields, phonons or spin–orbit coupling", "program": "dft"}, "notes": ["If this gap lies between the filled and the empty d levels of Rh, excitations within that shell can absorb light far below it.", "The onsets share the error of HSE06's gap. In our tests on 13 compounds of Ru, Rh or Os without moments, to which it gave under 2.3 eV, HSE06's gap was always wider than the measured one, by 0.35 eV on average.", "The remaining notes are on the crystal's structure and ground state.", "r²SCAN puts Cu's and Ag's filled d levels too high, so such a compound's gap is typically 1 to 2 eV too narrow, and can close."], "caution": "Some of these results are doubtful; see the notes after them.", "values": {"refractive_index_at_long_wavelengths": 1.83, "electronic_permittivity": 3.36, "refractive_index_at_589_nm": 1.91, "refractive_index_at_589_nm_by_polarisation": {"across c": 1.97, "along c": 1.79}, "birefringence_at_long_wavelengths": 0.146, "birefringence_at_589_nm": 0.185, "abbe_number": null, "onset_of_direct_absorption_at_1_per_μm_eV": 2.96, "onset_above_band_gap_eV": 0.42, "onset_of_direct_absorption_at_10_per_μm_eV": 3.61, "direct_absorption_at_589_nm_per_μm": 0, "efficiency_of_an_ideal_solar_cell_0.5_μm_thick_by_direct_absorption_percent": 4.8}, "structure": {"cell": {"a": 5.876, "c": 8.866}, "sites": [["Ag", "2b", 0, 0, 0], ["Hg", "2c", "1/3", "2/3", 0.25], ["Rh", "2d", "2/3", "1/3", 0.25], ["F", "12i", 0.0448, 0.3821, 0.6326]], "relaxed_in": "r²SCAN", "starting_structure": "a calculated one from the Alexandria database"}, "ground_state": {"method": "r²SCAN", "program": "dft", "energy_above_hull_meV_per_atom": 15, "magnetic_order": "none"}, "notes_on_the_results": {"notes": ["The shift to HSE06's gap, of 1.46 eV, is probably set by d or f levels. It would then be false for the other transitions, and this spectrum far from the real one.", "Every transition is moved up by 1.46 eV, which makes the least direct gap 2.54 eV, as in HSE06. That is also its band gap.", "The transition across r²SCAN's least direct gap, at Γ, is forbidden or nearly so: its Kane energy 2|p|²/m is under 0.01 eV. No transition at that point up to 3.0 eV higher has a mean Kane energy of 1 eV.", "Direct absorption that is under 1 per μm, but can still matter in a thick piece, begins at the least direct gap of 2.54 eV.", "Some polarisation reaches 1 per μm at 2.94 eV, and at 3.24 eV all of them do, a spread of 0.30 eV. By axis, it is first reached at 2.94 eV across c and 3.24 eV along c.", "Up to 10 eV, the mean ε₂, smoothed by 0.1 eV, has peaks of 3.6 at 4.1 eV, 1.8 at 6.8 eV and 5.2 at 8.8 eV.", "The mean index rises by 0.0772 from 656 to 486 nm, for an Abbe number of 11.8, which doesn't count, since the crystal absorbs at or near those wavelengths.", "Sunlight (AM1.5G) offers 5.7 mA/cm² above the band gap of 2.54 eV, of which a film 500 nm thick on a mirror, with no reflection at its front, absorbs 2.3. With only the radiative loss of a perfect absorber with that gap, a film's efficiency would be 4.8%. That is as uncertain as the absorption near the edge.", "The shift exceeds the gap that it corrects, so the strength of the absorption near the edge is uncertain. If p, d or f levels of Hg form a band edge, spin–orbit coupling mixes them, which can brighten a weak or forbidden transition, though not one that parity forbids, and can shrink the spread between polarisations.", "Spin–orbit coupling, which is left out, narrows the least direct gap by 0.06 eV, and may move the onsets by as much."], "on_the_method": {"known_error": "In our test on pyrite, in which so large a shift was set by d levels, this method put the edge of absorption over 1 eV too high."}}, "run_times": {"this_property": ["HSE06 single point with band energies (18 atoms, 75 k-points, bands at 3 k-points): 73 s on 16 vCPUs (Intel Xeon).", "r²SCAN single point with independent-particle optics (18 atoms, 81 k-points, 165 bands, k·p interpolation between the k-points): 2.3 min on 4 vCPUs (Intel Xeon).", "r²SCAN single point with independent-particle optics (18 atoms, 81 k-points, 1 k-point for the optics, 34 empty bands): 33 s on 4 vCPUs (Intel Xeon).", "Together these used 31 vCPU-minutes."]}}